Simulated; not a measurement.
{"formula": "NiRuP6", "space_group": "C2/m", "property": "electric field gradients and quadrupole couplings", "method": {"name": "r²SCAN", "program": "our DFT code", "known_error": "In our tests on 74 crystals, 83 quadrupole couplings of various elements lay typically 10% from the measured ones, and within 25% four times in five, though small ones can be far off."}, "notes": ["The gradients are for atoms at rest. Vzz is the tensor's principal value of largest size. A coupling is the size of eQVzz/h, for the isotope's tabulated quadrupole moment Q (Stone, IAEA, INDC(NDS)-0833, 2021). A site's number counts its element's sites in the structure's order.", "The gradient at Ni is less sure than the known error says. In our repeats of gradients over 0.3 × 10²¹ V/m² that passed our other checks, our DFT code's and VASP's sizes differed by over a quarter at 17 of 48 sites of Ni and 12 of 44 of Ir, against 4% of all others.", "At Ru, P1, P2, P3 and P4, a coarser mesh of k-points may change the gradient by up to a quarter, or by 0.04 × 10²¹ V/m² where it is small."], "values": {"sites": {"Ni": {"Vzz_1e21_V_per_m2": -3.07, "asymmetry": 0.24, "Vzz_axis": "at 56° to its shortest bond (to P)", "isotope": "61Ni", "quadrupole_coupling_size_MHz": 12.0, "highest_NQR_line_MHz": 6.08}, "Ru": {"Vzz_1e21_V_per_m2": -1.09, "asymmetry": 0.09, "isotope": "101Ru", "quadrupole_coupling_size_MHz": 12.1, "highest_NQR_line_MHz": 3.63}, "P1": {"Vzz_1e21_V_per_m2": -8.5, "asymmetry": 0.78}, "P2": {"Vzz_1e21_V_per_m2": -1.41, "asymmetry": 0.63}, "P3": {"Vzz_1e21_V_per_m2": -6.57, "asymmetry": 0.48}, "P4": {"Vzz_1e21_V_per_m2": -6.57, "asymmetry": 0.48}}}, "structure": {"cell": {"a": 11.104, "b": 7.934, "c": 7.903, "beta": 134.6}, "sites": [["Ni", "4e", 0.25, 0.25, 0], ["Ru", "4f", 0.25, 0.25, 0.5], ["P", "4i", 0.146, 0, 0.2856], ["P", "4i", 0.1471, 0, 0.0033], ["P", "8j", 0.0017, 0.3581, 0.8545], ["P", "8j", 0.1419, 0.1469, 0.6452]], "relaxed_in": "r²SCAN", "starting_structure": "a calculated one from the Alexandria database"}, "ground_state": {"method": "r²SCAN", "program": "our DFT code", "energy_above_hull_meV_per_atom": 31, "magnetic_order": "none"}, "notes_on_the_results": {"notes": ["By Löwdin's projections, Ni's d orbitals hold 8.71 electrons, and dxy + dx²−y² − (dxz + dyz)/2 − dz² is −0.11, with z along the axis of Vzz. These counts move charge from anions to cations, so they compare only between sites with like neighbours, and to about 0.03 electron. A positive imbalance makes Vzz more positive, but uneven p orbitals, which aren't counted, often outweigh it."]}, "run_times": {"this_property": ["Our DFT code, r²SCAN single point with electric field gradients, 2 runs (16 atoms): 14 s (392 k-points) and 25 s (768 k-points) on 16 vCPUs (AMD EPYC).", "Our DFT code, r²SCAN single point (16 atoms, 392 k-points): 19 s on 16 vCPUs (AMD EPYC).", "Together these used 15 vCPU-minutes."]}}